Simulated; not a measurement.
{"formula": "ZrNi12Al3", "space_group": "P4/mmm", "property": "electric field gradients and quadrupole couplings", "method": {"name": "r²SCAN", "program": "our DFT code", "known_error": "In our tests on 74 crystals, none a known magnet or with a U, 83 quadrupole couplings lay typically 10% from the measured ones, but small ones can be far off, and in four salts with nearly degenerate d orbitals Fe's Mössbauer splittings were mostly 1.6 to 3 times too large."}, "notes": ["The gradients are for atoms at rest. Vzz is the tensor's principal value of largest size. A coupling is the size of eQVzz/h, for the isotope's tabulated quadrupole moment Q (Stone, IAEA, INDC(NDS)-0833, 2021). A site's number counts its element's sites in the structure's order.", "The gradients are those of the magnetic state, whose order, uneven filling of the orbitals or slight distortion can give a site a gradient or an asymmetry that the structure's symmetry forbids. Where it makes a site's atoms differ, the largest is given. An NQR line leaves out the hyperfine field of that order, which would split it."], "caution": "Some of these results are doubtful; see the notes after them.", "structure": {"cell": {"a": 3.599, "c": 14.107}, "sites": [["Zr", "1a", 0, 0, 0], ["Ni", "1c", 0.5, 0.5, 0], ["Ni", "1d", 0.5, 0.5, 0.5], ["Ni", "2h", 0.5, 0.5, 0.2565], ["Ni", "4i", 0, 0.5, 0.1359], ["Ni", "4i", 0, 0.5, 0.3779], ["Al", "1b", 0, 0, 0.5], ["Al", "2g", 0, 0, 0.2573]], "relaxed_in": "r²SCAN", "starting_structure": "a calculated one, made by putting other elements into a structure from the Materials Project or the Crystallography Open Database and relaxing it with the learned potential PET-OMat"}, "values": {"sites": {"Zr": {"Vzz_1e21_V_per_m2": 0.59, "asymmetry": 0.0, "isotope": "91Zr", "quadrupole_coupling_size_MHz": 2.51, "highest_NQR_line_MHz": 0.752}, "Ni1": {"Vzz_1e21_V_per_m2": -5.34, "asymmetry": 0.0, "isotope": "61Ni", "quadrupole_coupling_size_MHz": 20.9, "highest_NQR_line_MHz": 10.5}, "Ni2": {"Vzz_1e21_V_per_m2": -1.1, "asymmetry": 0.0, "isotope": "61Ni", "quadrupole_coupling_size_MHz": 4.29, "highest_NQR_line_MHz": 2.15}, "Ni3": {"Vzz_1e21_V_per_m2": -0.91, "asymmetry": 0.0, "isotope": "61Ni", "quadrupole_coupling_size_MHz": 3.58, "highest_NQR_line_MHz": 1.79}, "Ni4": {"Vzz_1e21_V_per_m2": -2.12, "asymmetry": 0.43, "isotope": "61Ni", "quadrupole_coupling_size_MHz": 8.31, "highest_NQR_line_MHz": 4.28}, "Ni5": {"Vzz_1e21_V_per_m2": -1.69, "asymmetry": 0.54, "isotope": "61Ni", "quadrupole_coupling_size_MHz": 6.62, "highest_NQR_line_MHz": 3.47}, "Al1": {"Vzz_1e21_V_per_m2": 0.08, "asymmetry": 0.0, "Vzz_axis": "along c", "isotope": "27Al", "quadrupole_coupling_size_MHz": 0.278, "highest_NQR_line_MHz": 0.083}, "Al2": {"Vzz_1e21_V_per_m2": -0.06, "asymmetry": 0.0, "Vzz_axis": "along c", "isotope": "27Al", "quadrupole_coupling_size_MHz": 0.209, "highest_NQR_line_MHz": 0.063}}}, "ground_state": {"method": "r²SCAN", "program": "our DFT code", "energy_above_hull_meV_per_atom": 10, "magnetic_order": "ferromagnetic", "kind_of_order_is_decided_in_this_method": false}, "notes_on_the_results": {"notes": ["At Al1, a coarser mesh of k-points changes the gradient by 16%.", "At Al2, a coarser mesh of k-points changes the gradient by 12%.", "By Löwdin's projections, Al1's p orbital along the axis of Vzz holds 0.82 electrons, and the two across it 0.85 each on average; Al2's p orbital along the axis of Vzz holds 0.86 electrons, and the two across it 0.85 each on average. These counts move charge from anions to cations, so they compare only between sites with like neighbours, and to about 0.03 electron. In our tests an imbalance of under 0.2 electron followed the gradient poorly.", "The gradient at Ni1, Ni2, Ni3, Ni4 and Ni5 is less sure than the known error says. In our repeats of gradients over 0.3 × 10²¹ V/m² that passed our other checks, our DFT code's and VASP's sizes differed by over a quarter at 17 of 48 sites of Ni and 12 of 44 of Ir, against 4% of all others.", "At Zr, Ni1, Ni2, Ni3, Ni4 and Ni5, a coarser mesh of k-points may change the gradient by up to a quarter, or by 0.04 × 10²¹ V/m² where it is small.", "The remaining notes are on the crystal's structure and ground state.", "The magnetic order is undecided, since the lowest states are too close to rank with confidence. DFT often gives a metal weak moments that the real one lacks, so this one's may not be real."]}, "run_times": {"this_property": ["Our DFT code, r²SCAN single point with electric field gradients, 2 runs (16 atoms, spin-polarised): 38 s (484 k-points) and 74 s (972 k-points) on 16 vCPUs (AMD EPYC).", "Our DFT code, r²SCAN single point (16 atoms, 1,352 k-points, spin-polarised): 94 s on 16 vCPUs (AMD EPYC).", "Together these used 55 vCPU-minutes."]}}